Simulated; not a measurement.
{"formula": "Rb3K3CaBr8", "space_group": "R-3m", "property": "electric field gradients and quadrupole couplings", "method": {"name": "r²SCAN+rVV10", "program": "dft", "known_error": "In our tests on 74 crystals, 83 quadrupole couplings of various elements lay typically 10% from the measured ones, and within 25% four times in five, though small ones can be far off."}, "notes": ["The gradients are for atoms at rest. Vzz is the tensor's principal value of largest size. A coupling is the size of eQVzz/h, for the isotope's tabulated quadrupole moment Q (Stone, IAEA, INDC(NDS)-0833, 2021). A site's number counts its element's sites in the structure's order.", "The remaining notes are on the crystal's structure and ground state.", "The gap of a halide in r²SCAN+rVV10 is typically 25 to 35% too narrow, by our tests."], "structure": {"cell": {"a": 9.289, "c": 23.512}, "sites": [["Rb", "9d", 0.5, 0, 0.5], ["K", "9e", 0.5, 0, 0], ["Ca", "3a", 0, 0, 0], ["Br", "6c", 0, 0, 0.2545], ["Br", "18h", 0.149, 0.851, 0.0707]], "relaxed_in": "r²SCAN+rVV10", "starting_structure": "a calculated one from the Alexandria database"}, "values": {"sites": {"Rb": {"Vzz_1e21_V_per_m2": -2.35, "asymmetry": 0.79, "isotope": "87Rb", "quadrupole_coupling_size_MHz": 7.59, "highest_NQR_line_MHz": 4.17}, "K": {"Vzz_1e21_V_per_m2": 0.82, "asymmetry": 0.53, "isotope": "39K", "quadrupole_coupling_size_MHz": 1.2, "highest_NQR_line_MHz": 0.628}, "Ca": {"Vzz_1e21_V_per_m2": 0.163, "asymmetry": 0.0, "isotope": "43Ca", "quadrupole_coupling_size_MHz": 0.161, "highest_NQR_line_MHz": 0.034}, "Br1": {"Vzz_1e21_V_per_m2": 0.66, "asymmetry": 0.0, "Vzz_axis": "along c", "isotope": "79Br", "quadrupole_coupling_size_MHz": 4.9, "highest_NQR_line_MHz": 2.45}, "Br2": {"Vzz_1e21_V_per_m2": 3.33, "asymmetry": 0.21, "Vzz_axis": "towards a neighbouring Ca", "isotope": "79Br", "quadrupole_coupling_size_MHz": 24.9, "highest_NQR_line_MHz": 12.5}}}, "ground_state": {"method": "r²SCAN+rVV10", "program": "dft", "energy_above_hull_meV_per_atom": 21, "magnetic_order": "none"}, "notes_on_the_results": {"notes": ["By Löwdin's projections, Br1's p orbital along the axis of Vzz holds 1.93 electrons, and the two across it 1.93 each on average; Br2's p orbital along the axis of Vzz holds 1.88 electrons, and the two across it 1.91 each on average. These counts move charge from anions to cations, so they compare only between sites with like neighbours, and to about 0.03 electron. In our tests an imbalance of under 0.2 electron followed the gradient poorly."]}, "run_times": {"this_property": ["r²SCAN+rVV10 single point with electric field gradients (15 atoms, 4×4×4 k-mesh): 17 s on 4 vCPUs (Intel Xeon).", "r²SCAN+rVV10 single point (15 atoms, 4×4×4 k-mesh): 23 s on 4 vCPUs (Intel Xeon).", "Together these used 2.7 vCPU-minutes."]}}